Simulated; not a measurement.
{"formula": "ScNbRu2", "space_group": "P4/mmm", "property": "plasma frequency and Fermi velocity", "method": {"name": "r²SCAN", "program": "The DFT code and BoltzTraP2 26.3.1", "known_error": "In our tests on 28 metals, its plasma frequencies missed the measured ones by 13% in the median and were mostly too high, most of all in the magnets Fe and FeSn, at 1.7 and 2.6 times the measured."}, "notes": ["BoltzTraP2 interpolated the bands from 294 irreducible k-points. The sums over the Fermi surface are at 300 K, without spin–orbit coupling. The plasma frequency is Drude's, unscreened. All electrons are taken to have one mean free path λ, which isn't calculated. Correlations that make electrons heavier are left out."], "structure": {"cell": {"a": 4.487, "c": 3.165}, "sites": [["Sc", "1a", 0, 0, 0], ["Nb", "1c", 0.5, 0.5, 0], ["Ru", "2e", 0, 0.5, 0.5]], "relaxed_in": "r²SCAN", "starting_structure": "a calculated one from the Open Quantum Materials Database"}, "values": {"plasma_frequency_eV": 4.84, "rms_fermi_velocity_1e5_m_per_s": 7.57, "resistivity_times_mean_free_path_1e-16_ohm_m2": 16.3, "lowest_plasma_frequency_eV": 4.68, "highest_plasma_frequency_eV": 5.14, "resistivity_times_mean_free_path_along_best_axis_1e-16_ohm_m2": 14.6, "resistivity_times_mean_free_path_along_worst_axis_1e-16_ohm_m2": 17.3}, "ground_state": {"method": "r²SCAN", "program": "dft", "energy_above_hull_meV_per_atom": 25, "magnetic_order": "none"}, "notes_on_the_results": {"notes": ["The plasma frequency is 4.68 eV in the ab plane and 5.14 along c, with a root mean square of 4.84. On their own k-mesh, these sums have 0.25 states per eV and atom at the Fermi level.", "The resistivity times λ is 17.3 × 10⁻¹⁶ Ω m² in the ab plane and 14.6 along c, with a harmonic mean of 16.3.", "The remaining notes are on the crystal's structure and ground state.", "The crystal lies 25 meV per atom above another structure of this formula, one from the Materials Project in space group Fm-3m."]}, "run_times": {"this_property": ["r²SCAN single point with band energies, 3 runs (4 atoms, 648 k-points): from 7 s (bands at 125 k-points) to 12 s (bands at 320 k-points) on 4 vCPUs (AMD EPYC), summing to 28 s.", "BoltzTraP2, band interpolation and Boltzmann transport, 2 runs (4 atoms, 7 bands): 11 s (125 irreducible k-points) and 16 s (294 irreducible k-points) on 4 vCPUs (AMD EPYC).", "Together these used 3.7 vCPU-minutes."]}}